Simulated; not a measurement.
{"formula": "Ti8CN2", "space_group": "C2/m", "property": "electric field gradients and quadrupole couplings", "method": {"name": "r²SCAN", "program": "dft", "known_error": "In our tests on 74 crystals, 83 quadrupole couplings of various elements lay typically 10% from the measured ones, and within 25% four times in five, though small ones can be far off."}, "notes": ["The gradients are for atoms at rest. Vzz is the tensor's principal value of largest size. A coupling is the size of eQVzz/h, for the isotope's tabulated quadrupole moment Q (Stone, IAEA, INDC(NDS)-0833, 2021). A site's number counts its element's sites in the structure's order."], "caution": "Some of these results are doubtful; see the notes after them.", "values": {"sites": {"Ti1": {"Vzz_1e21_V_per_m2": -10.2, "asymmetry": 0.37, "isotope": "49Ti", "quadrupole_coupling_size_MHz": 61.2, "highest_NQR_line_MHz": 12.9}, "Ti2": {"Vzz_1e21_V_per_m2": -3.89, "asymmetry": 0.35, "isotope": "49Ti", "quadrupole_coupling_size_MHz": 23.2, "highest_NQR_line_MHz": 4.92}, "Ti3": {"Vzz_1e21_V_per_m2": -7.41, "asymmetry": 0.47, "isotope": "49Ti", "quadrupole_coupling_size_MHz": 44.3, "highest_NQR_line_MHz": 9.27}, "C": {"Vzz_1e21_V_per_m2": 0.33, "asymmetry": 0.24}, "N": {"Vzz_1e21_V_per_m2": 2.67, "asymmetry": 0.12, "Vzz_axis": "along c", "isotope": "14N", "quadrupole_coupling_size_MHz": 1.32, "highest_NQR_line_MHz": 1.03}}}, "structure": {"cell": {"a": 9.451, "b": 7.031, "c": 4.516, "beta": 90.69}, "sites": [["Ti", "4i", 0.1772, 0, 0.7386], ["Ti", "4i", 0.3917, 0, 0.2493], ["Ti", "8j", 0.1059, 0.2089, 0.2425], ["C", "2a", 0, 0, 0], ["N", "4i", 0.3897, 0, 0.7496]], "relaxed_in": "r²SCAN", "starting_structure": "a calculated one from the Alexandria database"}, "ground_state": {"method": "r²SCAN", "program": "dft", "energy_above_hull_meV_per_atom": 86, "magnetic_order": "none"}, "notes_on_the_results": {"notes": ["By Löwdin's projections, N's p orbital along the axis of Vzz holds 1.40 electrons, and the two across it 1.45 each on average. These counts move charge from anions to cations, so they compare only between sites with like neighbours, and to about 0.03 electron. In our tests an imbalance of under 0.2 electron followed the gradient poorly.", "At Ti1, Ti2, Ti3 and C, a coarser mesh of k-points may change the gradient by up to a quarter, or by 0.04 × 10²¹ V/m² where it is small."]}, "run_times": {"this_property": ["r²SCAN single point with electric field gradients, 2 runs (11 atoms): 9 s (588 k-points) and 18 s (1,296 k-points) on 16 vCPUs (AMD EPYC).", "r²SCAN single point (11 atoms, 588 k-points): 19 s on 16 vCPUs (AMD EPYC).", "Together these used 12 vCPU-minutes."]}}